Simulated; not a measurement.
{"formula": "LiTbCu2P2", "space_group": "P-3m1", "property": "relaxed structure and formation energy", "method": {"name": "r²SCAN", "program": "our DFT code", "known_error": "On compounds of trivalent lanthanides with 4f in the core in our tests, it missed measured volumes by 1.5% and five formation enthalpies by 0.1 eV per atom on average. Its competing phases and elements may have used one too. Put on one zero, their energies agreed within 0.13 meV per atom in nine of ten, but about one magnetic run in fifty ended in another state."}, "notes": ["A learned potential took the relaxation's first steps, and DFT finished it. No distortion of lower symmetry was looked for, except any that an order of spins or orbitals brings, so the crystal may be unstable against one.", "The hull is built from a list of measured and predicted phases of these elements, in the same method. Most of those were relaxed by a learned potential and then loosely by DFT, which in a few left the potential's cell as it was.", "The states at the Fermi level are averaged over about 0.1 eV.", "Our list of phases has no other structure of this formula, so none was compared.", "Tb is calculated as trivalent, with its 4f electrons held in the core, so their moment and levels are left out. Its PAW file is pslibrary's, regenerated with an added f projector that was set by agreement with VASP."], "structure": {"cell": {"a": 3.966, "c": 6.604}, "sites": [["Li", "1a", 0, 0, 0], ["Tb", "1b", 0, 0, 0.5], ["Cu", "2d", "1/3", "2/3", 0.1696], ["P", "2d", "1/3", "2/3", 0.7641]], "relaxed_in": "r²SCAN", "before_relaxation": {"source": "a calculated one from the Materials Project", "space_group": "P-3m1", "cell": {"a": 3.964, "c": 6.601}, "sites": [["Li", "1a", 0, 0, 0], ["Tb", "1b", 0, 0, 0.5], ["Cu", "2d", "1/3", "2/3", 0.1681], ["P", "2d", "1/3", "2/3", 0.7641]]}}, "values": {"formation_energy_eV_per_atom": -0.915, "energy_above_hull_meV_per_atom": 0, "band_gap_eV": 0.0, "states_at_fermi_level_per_eV_per_atom": 0.06, "unenhanced_sommerfeld_coefficient_mJ_per_K2_per_mol_of_atoms": 0.13, "density_g_per_cm3": 6.55, "volume_Å3_per_atom": 15.0, "magnetic_order_without_4f_moments": "none", "dimensions_of_bonding": 3, "is_polar": false, "nearest_neighbours_Å": {"Cu–P": 2.33, "Li–Cu": 2.55, "Tb–P": 2.88}, "neighbours": {"Li": "6 Cu at 2.55 Å, 6 P at 2.77 Å and 2 Tb at 3.30 Å", "Tb": "6 P at 2.88 Å, 6 Cu at 3.16 Å and 2 Li at 3.30 Å [TbP₆ octahedron]", "Cu": "4 P (3 at 2.33 and 1 at 2.68 Å), 3 Li at 2.55 Å and 3 Tb at 3.16 Å [CuP₄ tetrahedron, uneven bonds, angles 101 to 117°]", "P": "4 Cu (3 at 2.33 and 1 at 2.68 Å), 3 Li at 2.77 Å and 3 Tb at 2.88 Å"}, "shortest_distances_of_other_pairs_Å": {"Cu–Cu": 3.2, "Li–Li": 3.97, "Tb–Tb": 3.97}, "lowest_mixture_of_other_formulas": [{"formula": "Li2CuP", "space_group": "P6_3/mmc", "share_of_atoms": 0.333, "formation_energy_eV_per_atom": -0.636, "structure_is_from": "the Materials Project"}, {"formula": "TbCu4P2", "space_group": "P4_2/mnm", "share_of_atoms": 0.292, "formation_energy_eV_per_atom": -0.613, "structure_is_from": "Alexandria"}, {"formula": "TbCu2P2", "space_group": "P-3m1", "share_of_atoms": 0.208, "formation_energy_eV_per_atom": -0.843, "structure_is_from": "Alexandria"}, {"formula": "TbP", "space_group": "Fm-3m", "share_of_atoms": 0.167, "formation_energy_eV_per_atom": -1.865, "structure_is_from": "the Materials Project"}], "energy_above_that_mixture_meV_per_atom": -38}, "notes_on_the_results": {"notes": ["The formation energy is relative to bcc Li, hcp Tb (with weak ferromagnetic 5d moments in r²SCAN; another order or stacking of that metal may lie slightly lower), fcc Cu and black P (measured enthalpies start from red P or else from white P, which lies higher).", "The relaxed crystal is itself among the listed phases, one from the Materials Project, and the Materials Project or the COD lists a sample in its space group.", "Formation energies here have false steps from one lanthanide to the next. The energy above the hull mostly cancels these steps. These calculations overstate the lanthanides' contraction. In our r²SCAN tests against measured cells, insulators' volumes were typically 2% too large with Pr or Nd and 1 to 2% too small with Dy to Tm, against 0.5% too large with Y, La or Lu.", "No lower state came from starting with parallel spins.", "Its electrons could fill whole bands, but these overlap the next by at least 0.71 eV."]}, "run_times": {"relaxation_and_ground_state": ["Our DFT code, r²SCAN single point, 5 runs (6 atoms): from 7 s (450 k-points, light settings) to 12 s (1,176 k-points) on 4 vCPUs (AMD EPYC), summing to 47 s.", "Our DFT code, r²SCAN relaxation (6 atoms, 450 k-points, 6 steps): 13 s on 4 vCPUs (AMD EPYC).", "Our DFT code, r²SCAN single point with band energies (6 atoms, 576 k-points, bands at 320 k-points): 17 s on 4 vCPUs (AMD EPYC).", "Together these used 5.1 vCPU-minutes."]}}